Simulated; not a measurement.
{"material": "amorphous Al₀.₇Y₀.₃O₀.₉₁N₀.₃₉ on 4H-SiC", "family": "amorphous insulators on GaN and silicon carbide", "design": {"channel": "4H-SiC", "host": "Al", "guest": "Y", "share": 0.3, "nitrogen": 0.3}, "what": "one periodic stack of amorphous Al₀.₇Y₀.₃O₀.₉₁N₀.₃₉ and 4H-SiC(0001), with two interfaces", "formula": "Al35Y15C120H24N22O54Si120", "method": "Quenched from the melt with the learned potential PET-MAD, and partly relaxed in r²SCAN with the channel's inner planes held. The barriers use this stack's line-up, HSE06 edges for the channel, and dielectric-dependent PBE0 edges for the vibrating glass. The channel is two mirrored halves, whose backs are capped with hydrogen and face each other across a gap.", "check_against_measurements": {"summary": "Barriers for holes were compared with 18 photoemission values from three groups, mostly of simple oxides on GaN. A change of insulator within one group's values was 0.63 eV off, against 1.03 eV for predicting no change, but among the metal oxides alone it was hardly better than predicting no change. Barriers for electrons failed the same check (1.6 eV off, no better than no change), and oxynitrides, the interface's own dipole and the other properties are unchecked.", "properties": {"barrier for holes": {"bar": "missed, with an error in a change of 0.63 eV, where 0.5 was allowed and predicting no change gives 1.03", "least_change_taken_as_resolved": "0.65 eV"}}, "failed": {"barrier for electrons": "an error in a change of 1.63 eV, against a bar of 0.50 and 1.60 for predicting no change"}}, "known_limit": "Against 12 measured cases on GaN and SiC, ten of this method's conduction edges were within about 0.8 eV, as often high as low. MgO's was about 3 eV too low, and that of an oxide of Al and Ti 1.5 eV too high. So a change in the barrier for electrons between insulators was no better than predicting none.", "caveats": ["By our own rule, a cell is partly crystallised if its cations' strongest Bragg peak is over half a perfect crystal's. Glassy ones have 0.15 to 0.4 of it, and some lie between.", "The hybrid's gaps of these glasses can miss those of real films by about 2 eV either way. Silica's is 9.9 eV against a measured 8.9 (Afanas'ev and Stesmans, 2000), and MgO's barriers on GaN are 2.3 eV for holes and 0.1 for electrons, against a measured 1.2 and 2.8 (Supardan and colleagues, 2019)."], "against_photoemission": "This very pair wasn't compared. In the check's Al₂O₃ on 4H-SiC, the insulator's conduction edge over the channel's valence edge is 0.82 eV below one group's measured value, and the barrier for holes is 0.71 eV above one group's measured value. Nitrogen moves the valence edge, and this design may miss by another amount.", "quench_ps": 13.8, "partly_crystallised": false, "strongest_bragg_peak_of_the_cations": 0.234, "barriers_ev": {"electrons": 0.173, "holes": 1.694}, "r2scan_gap_at_one_k_point_ev": 2.261, "largest_force_left_ev_angstrom": 0.133, "structure_from_learned_potential": {"lattice_angstrom": [[9.228, 5.328, 0.0], [-9.228, 5.328, 0.0], [0.0, 0.0, 45.44]], "sites_fractional": [["Si", 0.0004, 0.5145, 0.6029], ["Si", 0.1697, 0.8421, 0.601], ["Si", 0.0009, 0.0105, 0.6031], ["Si", 0.1684, 0.3465, 0.6062], ["Si", 0.337, 0.6742, 0.6015], ["Si", 0.3324, 0.175, 0.6022], ["Si", 0.4992, 0.5081, 0.6023], ["Si", 0.6635, 0.8408, 0.6021], ["Si", 0.4972, 0.0037, 0.6039], ["Si", 0.6646, 0.3348, 0.6027], ["Si", 0.8311, 0.6768, 0.6038], ["Si", 0.8294, 0.1747, 0.6048], ["C", 0.1687, 0.6738, 0.5886], ["C", 0.3347, 0.0084, 0.5888], ["C", 0.166, 0.177, 0.5902], ["C", 0.3324, 0.505, 0.5887], ["C", 0.5003, 0.8411, 0.5884], ["C", 0.5004, 0.3406, 0.5893], ["C", 0.6656, 0.6745, 0.5892], ["C", 0.8325, 0.0079, 0.59], ["C", 0.6643, 0.1691, 0.5892], ["C", 0.8308, 0.5071, 0.5899], ["C", 0.0006, 0.8415, 0.5891], ["C", 0.9988, 0.342, 0.5914], ["Si", 0.1668, 0.6673, 0.5472], ["Si", 0.3339, 0.0015, 0.5474], ["Si", 0.1663, 0.1687, 0.5481], ["Si", 0.3326, 0.5001, 0.5476], ["Si", 0.5003, 0.8349, 0.5472], ["Si", 0.5, 0.3344, 0.5476], ["Si", 0.6666, 0.668, 0.5476], ["Si", 0.8331, 0.0016, 0.5479], ["Si", 0.6663, 0.1666, 0.5478], ["Si", 0.8328, 0.5011, 0.548], ["Si", 0.9999, 0.8348, 0.5476], ["Si", 0.9998, 0.3347, 0.5486], ["C", 0.1667, 0.5, 0.5339], ["C", 0.3333, 0.8333, 0.5339], ["C", 0.1667, 1.0, 0.5339], ["C", 0.3333, 0.3333, 0.5339], ["C", 0.5, 0.6667, 0.5339], ["C", 0.5, 0.1667, 0.5339], ["C", 0.6667, 0.5, 0.5339], ["C", 0.8333, 0.8333, 0.5339], ["C", 0.6667, 1.0, 0.5339], ["C", 0.8333, 0.3333, 0.5339], ["C", 0.0, 0.6667, 0.5339], ["C", 0.0, 0.1667, 0.5339], ["Si", 0.1667, 0.5, 0.4923], ["Si", 0.3333, 0.8333, 0.4923], ["Si", 0.1667, 1.0, 0.4923], ["Si", 0.3333, 0.3333, 0.4923], ["Si", 0.5, 0.6667, 0.4923], ["Si", 0.5, 0.1667, 0.4923], ["Si", 0.6667, 0.5, 0.4923], ["Si", 0.8333, 0.8333, 0.4923], ["Si", 0.6667, 1.0, 0.4923], ["Si", 0.8333, 0.3333, 0.4923], ["Si", 0.0, 0.6667, 0.4923], ["Si", 0.0, 0.1667, 0.4923], ["C", 0.1667, 0.6667, 0.4784], ["C", 0.3333, 0.0, 0.4784], ["C", 0.1667, 0.1667, 0.4784], ["C", 0.3333, 0.5, 0.4784], ["C", 0.5, 0.8333, 0.4784], ["C", 0.5, 0.3333, 0.4784], ["C", 0.6667, 0.6667, 0.4784], ["C", 0.8333, 0.0, 0.4784], ["C", 0.6667, 0.1667, 0.4784], ["C", 0.8333, 0.5, 0.4784], ["C", 0.0, 0.8333, 0.4784], ["C", 0.0, 0.3333, 0.4784], ["Si", 0.1667, 0.6667, 0.4368], ["Si", 0.3333, 0.0, 0.4368], ["Si", 0.1667, 0.1667, 0.4368], ["Si", 0.3333, 0.5, 0.4368], ["Si", 0.5, 0.8333, 0.4368], ["Si", 0.5, 0.3333, 0.4368], ["Si", 0.6667, 0.6667, 0.4368], ["Si", 0.8333, 0.0, 0.4368], ["Si", 0.6667, 0.1667, 0.4368], ["Si", 0.8333, 0.5, 0.4368], ["Si", 0.0, 0.8333, 0.4368], ["Si", 0.0, 0.3333, 0.4368], ["C", 1.0, 0.5, 0.4231], ["C", 0.1667, 0.8333, 0.4231], ["C", 0.0, 0.0, 0.4231], ["C", 0.1667, 0.3333, 0.4231], ["C", 0.3333, 0.6667, 0.4231], ["C", 0.3333, 0.1667, 0.4231], ["C", 0.5, 0.5, 0.4231], ["C", 0.6667, 0.8333, 0.4231], ["C", 0.5, 1.0, 0.4231], ["C", 0.6667, 0.3333, 0.4231], ["C", 0.8333, 0.6667, 0.4231], ["C", 0.8333, 0.1667, 0.4231], ["Si", 1.0, 0.5, 0.3814], ["Si", 0.1667, 0.8333, 0.3814], ["Si", 0.0, 0.0, 0.3814], ["Si", 0.1667, 0.3333, 0.3814], ["Si", 0.3333, 0.6667, 0.3814], ["Si", 0.3333, 0.1667, 0.3814], ["Si", 0.5, 0.5, 0.3814], ["Si", 0.6667, 0.8333, 0.3814], ["Si", 0.5, 1.0, 0.3814], ["Si", 0.6667, 0.3333, 0.3814], ["Si", 0.8333, 0.6667, 0.3814], ["Si", 0.8333, 0.1667, 0.3814], ["C", 0.1667, 0.6667, 0.3676], ["C", 0.3333, 0.0, 0.3676], ["C", 0.1667, 0.1667, 0.3676], ["C", 0.3333, 0.5, 0.3676], ["C", 0.5, 0.8333, 0.3676], ["C", 0.5, 0.3333, 0.3676], ["C", 0.6667, 0.6667, 0.3676], ["C", 0.8333, 0.0, 0.3676], ["C", 0.6667, 0.1667, 0.3676], ["C", 0.8333, 0.5, 0.3676], ["C", 0.0, 0.8333, 0.3676], ["C", 0.0, 0.3333, 0.3676], ["H", 0.1667, 0.6667, 0.344], ["H", 0.3333, 0.0, 0.344], ["H", 0.1667, 0.1667, 0.344], ["H", 0.3333, 0.5, 0.344], ["H", 0.5, 0.8333, 0.344], ["H", 0.5, 0.3333, 0.344], ["H", 0.6667, 0.6667, 0.344], ["H", 0.8333, 0.0, 0.344], ["H", 0.6667, 0.1667, 0.344], ["H", 0.8333, 0.5, 0.344], ["H", 0.0, 0.8333, 0.344], ["H", 0.0, 0.3333, 0.344], ["Si", 0.9981, 0.4988, 0.0014], ["Si", 0.1688, 0.8335, 0.0], ["Si", 0.0034, 0.0051, 0.9989], ["Si", 0.1685, 0.3416, 0.9982], ["Si", 0.3305, 0.6681, 0.0021], ["Si", 0.339, 0.164, 0.9995], ["Si", 0.495, 0.4976, 0.9965], ["Si", 0.6679, 0.8338, 0.9988], ["Si", 0.5039, 0.0004, 0.0005], ["Si", 0.6698, 0.3326, 0.0005], ["Si", 0.8309, 0.6627, 0.9991], ["Si", 0.8359, 0.1665, 0.0005], ["C", 0.1652, 0.6678, 0.0151], ["C", 0.3359, 0.9983, 0.014], ["C", 0.172, 0.1711, 0.0121], ["C", 0.334, 0.5024, 0.0139], ["C", 0.5021, 0.8339, 0.0134], ["C", 0.5014, 0.3338, 0.0126], ["C", 0.6648, 0.6656, 0.0121], ["C", 0.8343, 0.9981, 0.0137], ["C", 0.6674, 0.1653, 0.0144], ["C", 0.8323, 0.5002, 0.0149], ["C", 0.0005, 0.8344, 0.012], ["C", 0.001, 0.333, 0.0146], ["Si", 0.1661, 0.6667, 0.056], ["Si", 0.3339, 0.9998, 0.0556], ["Si", 0.1677, 0.168, 0.0546], ["Si", 0.3334, 0.4999, 0.0552], ["Si", 0.5009, 0.8335, 0.0555], ["Si", 0.5001, 0.334, 0.0547], ["Si", 0.666, 0.6662, 0.0544], ["Si", 0.8336, 0.9993, 0.0552], ["Si", 0.6668, 0.1666, 0.0557], ["Si", 0.8329, 0.5, 0.0557], ["Si", 0.9998, 0.8334, 0.0547], ["Si", 0.0006, 0.3332, 0.0555], ["C", 0.1667, 0.5, 0.0691], ["C", 0.3333, 0.8333, 0.0691], ["C", 0.1667, 1.0, 0.0691], ["C", 0.3333, 0.3333, 0.0691], ["C", 0.5, 0.6667, 0.0691], ["C", 0.5, 0.1667, 0.0691], ["C", 0.6667, 0.5, 0.0691], ["C", 0.8333, 0.8333, 0.0691], ["C", 0.6667, 1.0, 0.0691], ["C", 0.8333, 0.3333, 0.0691], ["C", 0.0, 0.6667, 0.0691], ["C", 0.0, 0.1667, 0.0691], ["Si", 0.1667, 0.5, 0.1108], ["Si", 0.3333, 0.8333, 0.1108], ["Si", 0.1667, 1.0, 0.1108], ["Si", 0.3333, 0.3333, 0.1108], ["Si", 0.5, 0.6667, 0.1108], ["Si", 0.5, 0.1667, 0.1108], ["Si", 0.6667, 0.5, 0.1108], ["Si", 0.8333, 0.8333, 0.1108], ["Si", 0.6667, 1.0, 0.1108], ["Si", 0.8333, 0.3333, 0.1108], ["Si", 0.0, 0.6667, 0.1108], ["Si", 0.0, 0.1667, 0.1108], ["C", 0.1667, 0.6667, 0.1247], ["C", 0.3333, 0.0, 0.1247], ["C", 0.1667, 0.1667, 0.1247], ["C", 0.3333, 0.5, 0.1247], ["C", 0.5, 0.8333, 0.1247], ["C", 0.5, 0.3333, 0.1247], ["C", 0.6667, 0.6667, 0.1247], ["C", 0.8333, 0.0, 0.1247], ["C", 0.6667, 0.1667, 0.1247], ["C", 0.8333, 0.5, 0.1247], ["C", 0.0, 0.8333, 0.1247], ["C", 0.0, 0.3333, 0.1247], ["Si", 0.1667, 0.6667, 0.1662], ["Si", 0.3333, 0.0, 0.1662], ["Si", 0.1667, 0.1667, 0.1662], ["Si", 0.3333, 0.5, 0.1662], ["Si", 0.5, 0.8333, 0.1662], ["Si", 0.5, 0.3333, 0.1662], ["Si", 0.6667, 0.6667, 0.1662], ["Si", 0.8333, 0.0, 0.1662], ["Si", 0.6667, 0.1667, 0.1662], ["Si", 0.8333, 0.5, 0.1662], ["Si", 0.0, 0.8333, 0.1662], ["Si", 0.0, 0.3333, 0.1662], ["C", 1.0, 0.5, 0.18], ["C", 0.1667, 0.8333, 0.18], ["C", 0.0, 0.0, 0.18], ["C", 0.1667, 0.3333, 0.18], ["C", 0.3333, 0.6667, 0.18], ["C", 0.3333, 0.1667, 0.18], ["C", 0.5, 0.5, 0.18], ["C", 0.6667, 0.8333, 0.18], ["C", 0.5, 1.0, 0.18], ["C", 0.6667, 0.3333, 0.18], ["C", 0.8333, 0.6667, 0.18], ["C", 0.8333, 0.1667, 0.18], ["Si", 1.0, 0.5, 0.2216], ["Si", 0.1667, 0.8333, 0.2216], ["Si", 0.0, 0.0, 0.2216], ["Si", 0.1667, 0.3333, 0.2216], ["Si", 0.3333, 0.6667, 0.2216], ["Si", 0.3333, 0.1667, 0.2216], ["Si", 0.5, 0.5, 0.2216], ["Si", 0.6667, 0.8333, 0.2216], ["Si", 0.5, 1.0, 0.2216], ["Si", 0.6667, 0.3333, 0.2216], ["Si", 0.8333, 0.6667, 0.2216], ["Si", 0.8333, 0.1667, 0.2216], ["C", 0.1667, 0.6667, 0.2355], ["C", 0.3333, 0.0, 0.2355], ["C", 0.1667, 0.1667, 0.2355], ["C", 0.3333, 0.5, 0.2355], ["C", 0.5, 0.8333, 0.2355], ["C", 0.5, 0.3333, 0.2355], ["C", 0.6667, 0.6667, 0.2355], ["C", 0.8333, 0.0, 0.2355], ["C", 0.6667, 0.1667, 0.2355], ["C", 0.8333, 0.5, 0.2355], ["C", 0.0, 0.8333, 0.2355], ["C", 0.0, 0.3333, 0.2355], ["H", 0.1667, 0.6667, 0.2591], ["H", 0.3333, 0.0, 0.2591], ["H", 0.1667, 0.1667, 0.2591], ["H", 0.3333, 0.5, 0.2591], ["H", 0.5, 0.8333, 0.2591], ["H", 0.5, 0.3333, 0.2591], ["H", 0.6667, 0.6667, 0.2591], ["H", 0.8333, 0.0, 0.2591], ["H", 0.6667, 0.1667, 0.2591], ["H", 0.8333, 0.5, 0.2591], ["H", 0.0, 0.8333, 0.2591], ["H", 0.0, 0.3333, 0.2591], ["Al", 0.5276, 0.8556, 0.9344], ["Al", 0.3725, 0.8727, 0.8451], ["O", 0.8942, 0.0365, 0.8671], ["O", 0.2747, 0.8574, 0.7211], ["O", 0.7054, 0.7113, 0.8735], ["N", 0.419, 0.6844, 0.6895], ["N", 0.3273, 0.0232, 0.8477], ["O", 0.4103, 0.6294, 0.8001], ["O", 0.6881, 0.009, 0.9176], ["O", 0.3651, 0.8559, 0.9181], ["Al", 0.2065, 0.0191, 0.8769], ["Al", 0.6918, 0.1723, 0.9412], ["O", 0.6205, 0.9725, 0.7771], ["Al", 0.9878, 0.3332, 0.9437], ["N", 0.8498, 0.145, 0.8135], ["O", 0.2167, 0.0878, 0.7294], ["Al", 0.6684, 0.3213, 0.8996], ["O", 0.3192, 0.6763, 0.9654], ["O", 0.6558, 0.316, 0.6384], ["O", 0.0016, 0.1837, 0.9184], ["Y", 0.9888, 0.3744, 0.6685], ["Al", 0.7588, 0.1869, 0.7832], ["O", 0.3424, 0.1377, 0.9634], ["N", 0.2328, 0.6897, 0.8604], ["O", 0.0952, 0.4745, 0.8026], ["O", 0.1867, 0.9854, 0.6805], ["N", 0.2965, 0.8205, 0.804], ["Al", 0.2884, 0.6984, 0.716], ["N", 0.223, 0.2018, 0.8794], ["O", 0.6652, 0.8468, 0.6397], ["N", 0.9953, 0.5011, 0.9642], ["Al", 0.0623, 0.3635, 0.7334], ["O", 0.0054, 0.5486, 0.6395], ["O", 0.9402, 0.5877, 0.761], ["O", 0.973, 0.8325, 0.7383], ["N", 0.5737, 0.4525, 0.8187], ["O", 0.0266, 0.3275, 0.8612], ["Al", 0.144, 0.6602, 0.9457], ["N", 0.178, 0.3673, 0.6442], ["N", 0.8391, 0.6983, 0.6415], ["Y", 0.4213, 0.1051, 0.7317], ["Al", 0.7862, 0.9732, 0.7933], ["O", 0.0082, 0.6666, 0.9197], ["O", 0.8389, 0.8884, 0.6924], ["O", 0.6341, 0.0061, 0.6887], ["O", 0.3621, 0.6813, 0.637], ["Al", 0.315, 0.6911, 0.8962], ["O", 0.5665, 0.3287, 0.7462], ["O", 0.6683, 0.8457, 0.9615], ["Al", 0.256, 0.4695, 0.7893], ["O", 0.3713, 0.3993, 0.6887], ["O", 0.168, 0.5485, 0.9168], ["N", 0.9397, 0.5846, 0.8229], ["Al", 0.0078, 0.7094, 0.6545], ["N", 0.7272, 0.3306, 0.7951], ["Y", 0.3647, 0.26, 0.8372], ["Y", 0.9154, 0.7541, 0.7852], ["O", 0.535, 0.1594, 0.9176], ["Y", 0.1752, 0.1842, 0.6756], ["Al", 0.8333, 0.4921, 0.9438], ["Al", 0.0269, 0.2931, 0.8236], ["O", 0.874, 0.8713, 0.919], ["O", 0.8969, 0.0146, 0.7619], ["Al", 0.6458, 0.1594, 0.6653], ["O", 0.2109, 0.9908, 0.9167], ["O", 0.0272, 0.8652, 0.8771], ["N", 0.1693, 0.3636, 0.9602], ["Al", 0.8294, 0.8595, 0.6543], ["Y", 0.9768, 0.4998, 0.8818], ["N", 0.7231, 0.3243, 0.862], ["Al", 0.9233, 0.4691, 0.7886], ["Y", 0.5807, 0.6705, 0.8352], ["N", 0.3725, 0.1608, 0.7886], ["O", 0.7513, 0.8052, 0.8056], ["Y", 0.6509, 0.6452, 0.9271], ["N", 0.8831, 0.286, 0.7515], ["N", 0.8376, 0.1639, 0.9633], ["Al", 0.3379, 0.0249, 0.658], ["Al", 0.0498, 0.1947, 0.881], ["O", 0.0063, 0.0217, 0.9627], ["Al", 0.5542, 0.324, 0.7857], ["Al", 0.8475, 0.7407, 0.7092], ["Al", 0.0275, 0.8383, 0.9179], ["O", 0.8201, 0.6419, 0.963], ["O", 0.8177, 0.1853, 0.6412], ["Al", 0.1263, 0.886, 0.714], ["O", 0.1752, 0.8429, 0.6374], ["N", 0.4744, 0.4941, 0.9595], ["Al", 0.2752, 0.9842, 0.8074], ["O", 0.0222, 0.2309, 0.7037], ["O", 0.9884, 0.0138, 0.6397], ["Y", 0.1424, 0.1293, 0.7698], ["O", 0.1204, 0.5224, 0.7117], ["O", 0.3283, 0.1687, 0.6385], ["N", 0.4873, 0.9943, 0.6423], ["N", 0.459, 0.673, 0.9147], ["Al", 0.3707, 0.0124, 0.9376], ["O", 0.5118, 0.0015, 0.9628], ["O", 0.7075, 0.4875, 0.9142], ["O", 0.0966, 0.9473, 0.7994], ["Al", 0.1408, 0.6554, 0.8245], ["Al", 0.3376, 0.5378, 0.9452], ["Y", 0.726, 0.1029, 0.8637], ["Al", 0.3545, 0.5305, 0.6598], ["Al", 0.516, 0.8485, 0.6635], ["O", 0.1959, 0.3056, 0.8113], ["Al", 0.8532, 0.021, 0.9401], ["O", 0.1837, 0.8318, 0.9635], ["O", 0.4955, 0.5138, 0.6386], ["Y", 0.5808, 0.4154, 0.6711], ["Y", 0.7895, 0.4352, 0.7293], ["Y", 0.81, 0.0562, 0.7204], ["Y", 0.4692, 0.5593, 0.7239], ["Al", 0.4322, 0.7966, 0.7824], ["O", 0.5495, 0.9001, 0.8465], ["O", 0.7752, 0.316, 0.6889], ["N", 0.8402, 0.3359, 0.9177], ["O", 0.385, 0.7038, 0.7485], ["Al", 0.8642, 0.869, 0.8787], ["O", 0.6875, 0.3271, 0.9647], ["O", 0.2187, 0.3862, 0.7541], ["N", 0.6802, 0.5728, 0.7101], ["Al", 0.7371, 0.4327, 0.8305], ["O", 0.9921, 0.7153, 0.6928], ["O", 0.4827, 0.1645, 0.6847], ["Y", 0.2167, 0.2059, 0.9357]]}, "structure_after_r2scan": {"lattice_angstrom": [[9.228, 5.328, 0.0], [-9.228, 5.328, 0.0], [0.0, 0.0, 45.44]], "sites_fractional": [["Si", 0.9997, 0.5094, 0.6028], ["Si", 0.1688, 0.8375, 0.601], ["Si", 0.0001, 0.0058, 0.603], ["Si", 0.168, 0.342, 0.6062], ["Si", 0.3367, 0.67, 0.6017], ["Si", 0.3318, 0.1701, 0.6024], ["Si", 0.4988, 0.5037, 0.6025], ["Si", 0.663, 0.8363, 0.6022], ["Si", 0.4968, 0.9989, 0.604], ["Si", 0.6639, 0.3303, 0.6028], ["Si", 0.8306, 0.6719, 0.6037], ["Si", 0.8285, 0.17, 0.6047], ["C", 0.1684, 0.6698, 0.5887], ["C", 0.334, 0.0042, 0.5888], ["C", 0.1656, 0.1727, 0.5903], ["C", 0.3323, 0.5016, 0.5888], ["C", 0.4999, 0.837, 0.5884], ["C", 0.4996, 0.3364, 0.5895], ["C", 0.6649, 0.6703, 0.5892], ["C", 0.8319, 0.0039, 0.59], ["C", 0.6637, 0.1652, 0.5891], ["C", 0.8302, 0.5027, 0.5899], ["C", 0.0002, 0.8377, 0.5891], ["C", 0.9982, 0.3379, 0.5915], ["Si", 0.1669, 0.6666, 0.5473], ["Si", 0.3338, 0.0008, 0.5475], ["Si", 0.1664, 0.168, 0.5482], ["Si", 0.3326, 0.4995, 0.5477], ["Si", 0.5004, 0.8343, 0.5473], ["Si", 0.4999, 0.3338, 0.5478], ["Si", 0.6664, 0.6672, 0.5476], ["Si", 0.8329, 0.0009, 0.548], ["Si", 0.6661, 0.1658, 0.5478], ["Si", 0.8326, 0.5003, 0.548], ["Si", 0.9999, 0.8342, 0.5476], ["Si", 0.9997, 0.334, 0.5486], ["C", 0.1667, 0.5, 0.5339], ["C", 0.3333, 0.8333, 0.5339], ["C", 0.1667, 1.0, 0.5339], ["C", 0.3333, 0.3333, 0.5339], ["C", 0.5, 0.6667, 0.5339], ["C", 0.5, 0.1667, 0.5339], ["C", 0.6667, 0.5, 0.5339], ["C", 0.8333, 0.8333, 0.5339], ["C", 0.6667, 1.0, 0.5339], ["C", 0.8333, 0.3333, 0.5339], ["C", 0.0, 0.6667, 0.5339], ["C", 0.0, 0.1667, 0.5339], ["Si", 0.1667, 0.5, 0.4923], ["Si", 0.3333, 0.8333, 0.4923], ["Si", 0.1667, 1.0, 0.4923], ["Si", 0.3333, 0.3333, 0.4923], ["Si", 0.5, 0.6667, 0.4923], ["Si", 0.5, 0.1667, 0.4923], ["Si", 0.6667, 0.5, 0.4923], ["Si", 0.8333, 0.8333, 0.4923], ["Si", 0.6667, 1.0, 0.4923], ["Si", 0.8333, 0.3333, 0.4923], ["Si", 0.0, 0.6667, 0.4923], ["Si", 0.0, 0.1667, 0.4923], ["C", 0.1667, 0.6667, 0.4784], ["C", 0.3333, 0.0, 0.4784], ["C", 0.1667, 0.1667, 0.4784], ["C", 0.3333, 0.5, 0.4784], ["C", 0.5, 0.8333, 0.4784], ["C", 0.5, 0.3333, 0.4784], ["C", 0.6667, 0.6667, 0.4784], ["C", 0.8333, 0.0, 0.4784], ["C", 0.6667, 0.1667, 0.4784], ["C", 0.8333, 0.5, 0.4784], ["C", 0.0, 0.8333, 0.4784], ["C", 0.0, 0.3333, 0.4784], ["Si", 0.1667, 0.6667, 0.4368], ["Si", 0.3333, 0.0, 0.4368], ["Si", 0.1667, 0.1667, 0.4368], ["Si", 0.3333, 0.5, 0.4368], ["Si", 0.5, 0.8333, 0.4368], ["Si", 0.5, 0.3333, 0.4368], ["Si", 0.6667, 0.6667, 0.4368], ["Si", 0.8333, 0.0, 0.4368], ["Si", 0.6667, 0.1667, 0.4368], ["Si", 0.8333, 0.5, 0.4368], ["Si", 0.0, 0.8333, 0.4368], ["Si", 0.0, 0.3333, 0.4368], ["C", 1.0, 0.5, 0.4231], ["C", 0.1667, 0.8333, 0.4231], ["C", 0.0, 0.0, 0.4231], ["C", 0.1667, 0.3333, 0.4231], ["C", 0.3333, 0.6667, 0.4231], ["C", 0.3333, 0.1667, 0.4231], ["C", 0.5, 0.5, 0.4231], ["C", 0.6667, 0.8333, 0.4231], ["C", 0.5, 1.0, 0.4231], ["C", 0.6667, 0.3333, 0.4231], ["C", 0.8333, 0.6667, 0.4231], ["C", 0.8333, 0.1667, 0.4231], ["Si", 1.0, 0.5, 0.3814], ["Si", 0.1667, 0.8333, 0.3814], ["Si", 0.0, 0.0, 0.3814], ["Si", 0.1667, 0.3333, 0.3814], ["Si", 0.3333, 0.6667, 0.3814], ["Si", 0.3333, 0.1667, 0.3814], ["Si", 0.5, 0.5, 0.3814], ["Si", 0.6667, 0.8333, 0.3814], ["Si", 0.5, 1.0, 0.3814], ["Si", 0.6667, 0.3333, 0.3814], ["Si", 0.8333, 0.6667, 0.3814], ["Si", 0.8333, 0.1667, 0.3814], ["C", 0.1667, 0.6667, 0.3676], ["C", 0.3333, 0.0, 0.3676], ["C", 0.1667, 0.1667, 0.3676], ["C", 0.3333, 0.5, 0.3676], ["C", 0.5, 0.8333, 0.3676], ["C", 0.5, 0.3333, 0.3676], ["C", 0.6667, 0.6667, 0.3676], ["C", 0.8333, 0.0, 0.3676], ["C", 0.6667, 0.1667, 0.3676], ["C", 0.8333, 0.5, 0.3676], ["C", 0.0, 0.8333, 0.3676], ["C", 0.0, 0.3333, 0.3676], ["H", 0.1667, 0.6667, 0.344], ["H", 0.3333, 0.0, 0.344], ["H", 0.1667, 0.1667, 0.344], ["H", 0.3333, 0.5, 0.344], ["H", 0.5, 0.8333, 0.344], ["H", 0.5, 0.3333, 0.344], ["H", 0.6667, 0.6667, 0.344], ["H", 0.8333, 0.0, 0.344], ["H", 0.6667, 0.1667, 0.344], ["H", 0.8333, 0.5, 0.344], ["H", 0.0, 0.8333, 0.344], ["H", 0.0, 0.3333, 0.344], ["Si", 0.9979, 0.4951, 0.0015], ["Si", 0.1691, 0.8299, 0.0002], ["Si", 0.0024, 0.0005, 0.9992], ["Si", 0.1683, 0.3372, 0.9984], ["Si", 0.3305, 0.6643, 0.0024], ["Si", 0.3386, 0.1599, 0.9998], ["Si", 0.495, 0.4937, 0.9971], ["Si", 0.6677, 0.8301, 0.9992], ["Si", 0.5034, 0.9966, 0.001], ["Si", 0.6694, 0.3287, 0.0008], ["Si", 0.8306, 0.6587, 0.9992], ["Si", 0.8354, 0.1627, 0.0006], ["C", 0.1652, 0.6644, 0.0151], ["C", 0.3356, 0.9949, 0.0142], ["C", 0.1714, 0.167, 0.0121], ["C", 0.3337, 0.4989, 0.0141], ["C", 0.5017, 0.8303, 0.0136], ["C", 0.5014, 0.3301, 0.0127], ["C", 0.6653, 0.6626, 0.0122], ["C", 0.8341, 0.995, 0.0138], ["C", 0.6673, 0.162, 0.0145], ["C", 0.8322, 0.4967, 0.0149], ["C", 0.0004, 0.8307, 0.0119], ["C", 0.0007, 0.3297, 0.0146], ["Si", 0.166, 0.6661, 0.056], ["Si", 0.3338, 0.9991, 0.0556], ["Si", 0.1677, 0.1674, 0.0546], ["Si", 0.3332, 0.4993, 0.0553], ["Si", 0.5007, 0.8329, 0.0555], ["Si", 0.5002, 0.3332, 0.0547], ["Si", 0.6661, 0.6657, 0.0545], ["Si", 0.8335, 0.9988, 0.0552], ["Si", 0.6667, 0.1659, 0.0557], ["Si", 0.8328, 0.4994, 0.0557], ["Si", 0.9997, 0.8327, 0.0547], ["Si", 0.0005, 0.3327, 0.0555], ["C", 0.1667, 0.5, 0.0691], ["C", 0.3333, 0.8333, 0.0691], ["C", 0.1667, 1.0, 0.0691], ["C", 0.3333, 0.3333, 0.0691], ["C", 0.5, 0.6667, 0.0691], ["C", 0.5, 0.1667, 0.0691], ["C", 0.6667, 0.5, 0.0691], ["C", 0.8333, 0.8333, 0.0691], ["C", 0.6667, 1.0, 0.0691], ["C", 0.8333, 0.3333, 0.0691], ["C", 0.0, 0.6667, 0.0691], ["C", 0.0, 0.1667, 0.0691], ["Si", 0.1667, 0.5, 0.1108], ["Si", 0.3333, 0.8333, 0.1108], ["Si", 0.1667, 1.0, 0.1108], ["Si", 0.3333, 0.3333, 0.1108], ["Si", 0.5, 0.6667, 0.1108], ["Si", 0.5, 0.1667, 0.1108], ["Si", 0.6667, 0.5, 0.1108], ["Si", 0.8333, 0.8333, 0.1108], ["Si", 0.6667, 1.0, 0.1108], ["Si", 0.8333, 0.3333, 0.1108], ["Si", 0.0, 0.6667, 0.1108], ["Si", 0.0, 0.1667, 0.1108], ["C", 0.1667, 0.6667, 0.1247], ["C", 0.3333, 0.0, 0.1247], ["C", 0.1667, 0.1667, 0.1247], ["C", 0.3333, 0.5, 0.1247], ["C", 0.5, 0.8333, 0.1247], ["C", 0.5, 0.3333, 0.1247], ["C", 0.6667, 0.6667, 0.1247], ["C", 0.8333, 0.0, 0.1247], ["C", 0.6667, 0.1667, 0.1247], ["C", 0.8333, 0.5, 0.1247], ["C", 0.0, 0.8333, 0.1247], ["C", 0.0, 0.3333, 0.1247], ["Si", 0.1667, 0.6667, 0.1662], ["Si", 0.3333, 0.0, 0.1662], ["Si", 0.1667, 0.1667, 0.1662], ["Si", 0.3333, 0.5, 0.1662], ["Si", 0.5, 0.8333, 0.1662], ["Si", 0.5, 0.3333, 0.1662], ["Si", 0.6667, 0.6667, 0.1662], ["Si", 0.8333, 0.0, 0.1662], ["Si", 0.6667, 0.1667, 0.1662], ["Si", 0.8333, 0.5, 0.1662], ["Si", 0.0, 0.8333, 0.1662], ["Si", 0.0, 0.3333, 0.1662], ["C", 1.0, 0.5, 0.18], ["C", 0.1667, 0.8333, 0.18], ["C", 0.0, 0.0, 0.18], ["C", 0.1667, 0.3333, 0.18], ["C", 0.3333, 0.6667, 0.18], ["C", 0.3333, 0.1667, 0.18], ["C", 0.5, 0.5, 0.18], ["C", 0.6667, 0.8333, 0.18], ["C", 0.5, 1.0, 0.18], ["C", 0.6667, 0.3333, 0.18], ["C", 0.8333, 0.6667, 0.18], ["C", 0.8333, 0.1667, 0.18], ["Si", 1.0, 0.5, 0.2216], ["Si", 0.1667, 0.8333, 0.2216], ["Si", 0.0, 0.0, 0.2216], ["Si", 0.1667, 0.3333, 0.2216], ["Si", 0.3333, 0.6667, 0.2216], ["Si", 0.3333, 0.1667, 0.2216], ["Si", 0.5, 0.5, 0.2216], ["Si", 0.6667, 0.8333, 0.2216], ["Si", 0.5, 1.0, 0.2216], ["Si", 0.6667, 0.3333, 0.2216], ["Si", 0.8333, 0.6667, 0.2216], ["Si", 0.8333, 0.1667, 0.2216], ["C", 0.1667, 0.6667, 0.2355], ["C", 0.3333, 0.0, 0.2355], ["C", 0.1667, 0.1667, 0.2355], ["C", 0.3333, 0.5, 0.2355], ["C", 0.5, 0.8333, 0.2355], ["C", 0.5, 0.3333, 0.2355], ["C", 0.6667, 0.6667, 0.2355], ["C", 0.8333, 0.0, 0.2355], ["C", 0.6667, 0.1667, 0.2355], ["C", 0.8333, 0.5, 0.2355], ["C", 0.0, 0.8333, 0.2355], ["C", 0.0, 0.3333, 0.2355], ["H", 0.1667, 0.6667, 0.2591], ["H", 0.3333, 0.0, 0.2591], ["H", 0.1667, 0.1667, 0.2591], ["H", 0.3333, 0.5, 0.2591], ["H", 0.5, 0.8333, 0.2591], ["H", 0.5, 0.3333, 0.2591], ["H", 0.6667, 0.6667, 0.2591], ["H", 0.8333, 0.0, 0.2591], ["H", 0.6667, 0.1667, 0.2591], ["H", 0.8333, 0.5, 0.2591], ["H", 0.0, 0.8333, 0.2591], ["H", 0.0, 0.3333, 0.2591], ["Al", 0.5257, 0.8461, 0.9346], ["Al", 0.3698, 0.8578, 0.8455], ["O", 0.8926, 0.0235, 0.8671], ["O", 0.274, 0.842, 0.721], ["O", 0.7037, 0.6978, 0.8733], ["N", 0.4182, 0.6725, 0.6896], ["N", 0.3234, 0.0071, 0.8484], ["O", 0.4049, 0.6128, 0.8009], ["O", 0.6859, 0.9995, 0.9178], ["O", 0.3598, 0.8428, 0.9189], ["Al", 0.2044, 0.0066, 0.8775], ["Al", 0.6885, 0.1636, 0.9419], ["O", 0.616, 0.9546, 0.7773], ["Al", 0.9877, 0.3274, 0.9437], ["N", 0.8491, 0.1278, 0.8129], ["O", 0.2156, 0.068, 0.7314], ["Al", 0.6661, 0.3101, 0.9002], ["O", 0.3189, 0.6692, 0.9656], ["O", 0.6541, 0.3083, 0.6384], ["O", 0.9986, 0.1748, 0.9182], ["Y", 0.9882, 0.3658, 0.6686], ["Al", 0.759, 0.172, 0.7831], ["O", 0.3405, 0.1314, 0.9637], ["N", 0.2314, 0.6748, 0.8608], ["O", 0.0911, 0.4579, 0.8031], ["O", 0.1881, 0.9766, 0.6812], ["N", 0.2936, 0.8052, 0.8046], ["Al", 0.2874, 0.6838, 0.7162], ["N", 0.2217, 0.1899, 0.8795], ["O", 0.6649, 0.84, 0.6398], ["N", 0.9959, 0.496, 0.9642], ["Al", 0.0594, 0.3478, 0.7334], ["O", 0.0042, 0.5398, 0.6395], ["O", 0.9377, 0.5703, 0.7623], ["O", 0.9716, 0.8145, 0.7382], ["N", 0.5729, 0.4379, 0.8186], ["O", 0.0211, 0.3127, 0.8613], ["Al", 0.1457, 0.6546, 0.9456], ["N", 0.1773, 0.36, 0.6442], ["N", 0.8394, 0.6919, 0.6414], ["Y", 0.4218, 0.0895, 0.7314], ["Al", 0.7816, 0.9552, 0.793], ["O", 0.0069, 0.6581, 0.9199], ["O", 0.84, 0.8763, 0.6925], ["O", 0.6327, 0.995, 0.6888], ["O", 0.3626, 0.6754, 0.6373], ["Al", 0.3134, 0.6788, 0.8966], ["O", 0.5664, 0.3098, 0.7469], ["O", 0.6677, 0.8403, 0.9618], ["Al", 0.2513, 0.453, 0.7899], ["O", 0.3687, 0.3865, 0.6888], ["O", 0.1657, 0.5378, 0.9172], ["N", 0.9376, 0.5682, 0.8246], ["Al", 0.0071, 0.7003, 0.6543], ["N", 0.7264, 0.3139, 0.7959], ["Y", 0.3658, 0.2449, 0.8377], ["Y", 0.9124, 0.7404, 0.7849], ["O", 0.5322, 0.1486, 0.9182], ["Y", 0.1719, 0.1735, 0.6748], ["Al", 0.8328, 0.4849, 0.9439], ["Al", 0.0237, 0.2752, 0.8239], ["O", 0.8717, 0.8627, 0.919], ["O", 0.8934, 0.9931, 0.7619], ["Al", 0.6457, 0.1497, 0.6652], ["O", 0.2081, 0.9806, 0.9173], ["O", 0.0251, 0.8535, 0.8776], ["N", 0.1688, 0.3567, 0.9603], ["Al", 0.8288, 0.8516, 0.6543], ["Y", 0.9751, 0.4891, 0.8817], ["N", 0.7149, 0.3066, 0.8625], ["Al", 0.9206, 0.4558, 0.7906], ["Y", 0.578, 0.651, 0.835], ["N", 0.3702, 0.1467, 0.7898], ["O", 0.7451, 0.786, 0.805], ["Y", 0.6499, 0.6362, 0.9279], ["N", 0.8779, 0.2656, 0.7508], ["N", 0.8366, 0.1576, 0.9633], ["Al", 0.3375, 0.0164, 0.6581], ["Al", 0.0474, 0.182, 0.881], ["O", 0.004, 0.0149, 0.9628], ["Al", 0.5531, 0.3068, 0.7862], ["Al", 0.8468, 0.727, 0.709], ["Al", 0.0245, 0.8291, 0.9184], ["O", 0.8196, 0.635, 0.9632], ["O", 0.8164, 0.1778, 0.6412], ["Al", 0.1265, 0.8735, 0.7143], ["O", 0.1742, 0.836, 0.6375], ["N", 0.4744, 0.49, 0.9601], ["Al", 0.2726, 0.9689, 0.808], ["O", 0.0212, 0.2181, 0.7034], ["O", 0.9871, 0.0068, 0.6397], ["Y", 0.1409, 0.1147, 0.7707], ["O", 0.119, 0.5079, 0.7121], ["O", 0.3277, 0.1605, 0.6387], ["N", 0.4868, 0.9867, 0.6423], ["N", 0.4578, 0.6629, 0.915], ["Al", 0.3659, 0.0009, 0.9386], ["O", 0.5112, 0.9953, 0.9632], ["O", 0.7034, 0.4764, 0.9146], ["O", 0.0943, 0.9305, 0.7996], ["Al", 0.139, 0.6413, 0.8251], ["Al", 0.3366, 0.5303, 0.9456], ["Y", 0.7225, 0.0888, 0.8644], ["Al", 0.3536, 0.5218, 0.6597], ["Al", 0.5132, 0.838, 0.6634], ["O", 0.1941, 0.2906, 0.8119], ["Al", 0.8509, 0.0134, 0.9404], ["O", 0.1868, 0.8273, 0.9636], ["O", 0.495, 0.5061, 0.6389], ["Y", 0.5788, 0.4044, 0.6714], ["Y", 0.7893, 0.4211, 0.7299], ["Y", 0.8094, 0.0416, 0.7205], ["Y", 0.4642, 0.543, 0.7243], ["Al", 0.4282, 0.7799, 0.7828], ["O", 0.5467, 0.8874, 0.8475], ["O", 0.774, 0.3069, 0.6887], ["N", 0.8385, 0.3285, 0.9181], ["O", 0.3824, 0.6867, 0.7488], ["Al", 0.8614, 0.8561, 0.8788], ["O", 0.6881, 0.3211, 0.965], ["O", 0.2139, 0.3694, 0.7547], ["N", 0.6775, 0.5602, 0.7114], ["Al", 0.7337, 0.4172, 0.8311], ["O", 0.992, 0.703, 0.6924], ["O", 0.4821, 0.1545, 0.6848], ["Y", 0.2131, 0.1968, 0.9361]]}, "definitions": "The barrier for holes is the channel's valence edge less the insulator's, and that for electrons is the insulator's conduction edge less the channel's. By our own rule, the glass's valence edge passes over one filled level for every 20 anions, which in oxides usually puts it 0.2 to 0.7 eV under the highest, and with nitrogen can put it further. Its conduction edge passes over up to as many empty levels that are spread over fewer than ten atoms.", "run_times": ["r²SCAN and HSE06 on the channel's crystal (8 atoms): 8 s on 16 vCPUs (Intel Xeon).", "melt, quench and vibrations of the glass with PET-MAD, 6 runs (122 atoms): 3,334 to 5,099 s each on 4 vCPUs (AMD EPYC).", "r²SCAN relaxation of the glass in the DFT code, 6 runs (122 atoms): 118 to 398 s each on 16 vCPUs (AMD EPYC, Intel Xeon).", "levels of the glass in the DFT code, once with HSE06 and twice with dielectric-dependent PBE0, 6 runs (122 atoms): 185 to 794 s each on 16 vCPUs (AMD EPYC, Intel Xeon).", "melt and quench of the insulator on the channel with PET-MAD, 10 runs (294 atoms): 912 to 1,778 s each on 16 vCPUs (AMD EPYC, Intel Xeon).", "r²SCAN relaxation of the stack in the DFT code, 10 runs (390 atoms): 151 to 631 s each on 16 vCPUs (AMD EPYC, Intel Xeon)."]}